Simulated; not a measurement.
{"material": "amorphous Ge₂₆Sn₁₀Se₆₄", "nominal_atomic_percent": {"Ge": 26.0, "Se": 64.0, "Sn": 10.0}, "how_its_cells_were_made": "A learned potential (a NEP) cooled 6 melts of about 100 atoms (starting temperature 1200 K) at 0.7 K/ps, under 0.3 GPa, and another, PET-MAD, annealed them. VASP, in r²SCAN+rVV10 without spin, then relaxed each glass's atoms and volume at 0 K. The melts were cooled under a load, which was chosen to bring six trial glasses near their measured densities. So fast a quench leaves more disorder than a real glass has, and the composition may really crystallise or unmix.", "cell": "Number 2 of 6. One cell's values scatter about the glass's.", "atoms_in_the_cell": {"Ge": 26, "Se": 64, "Sn": 10}, "structure": {"method": "A learned potential's quench, last relaxed in r²SCAN+rVV10 by our DFT code.", "cubic_cell_side_angstrom": 14.424, "positions_angstrom": {"Ge": [[3.58, 7.6, 6.36], [12.18, 6.83, 8.1], [8.25, 9.51, 2.56], [10.12, 6.05, 11.05], [5.19, 7.94, 9.52], [0.02, 12.06, 11.55], [10.08, 1.19, 4.88], [11.96, 13.25, 14.04], [5.12, 9.33, 4.49], [10.76, 7.35, 4.06], [10.08, 13.3, 7.97], [11.53, 9.84, 1.32], [9.2, 13.77, 11.48], [1.96, 0.14, 9.39], [0.47, 13.28, 5.76], [13.36, 4.95, 3.47], [6.58, 4.1, 14.16], [6.68, 2.13, 5.43], [7.09, 5.2, 10.73], [3.35, 12.24, 12.07], [6.06, 13.23, 13.33], [0.46, 6.16, 5.95], [13.46, 5.19, 11.14], [13.41, 11.72, 8.05], [3.6, 6.1, 0.86], [0.26, 13.86, 2.13]], "Se": [[11.4, 12.22, 1.66], [0.31, 7.16, 11.7], [10.34, 0.44, 13.35], [8.4, 7.46, 3.74], [2.48, 8.12, 0.5], [13.44, 4.29, 5.8], [7.63, 12.85, 0.59], [6.97, 0.2, 11.6], [5.58, 11.16, 5.83], [14.25, 3.36, 2.04], [0.19, 10.56, 9.7], [8.86, 3.86, 14.4], [5.32, 11.02, 12.7], [3.23, 5.3, 3.08], [12.69, 4.66, 8.93], [4.43, 7.9, 11.8], [3.36, 12.57, 9.73], [6.0, 6.22, 0.69], [0.68, 11.62, 2.5], [11.16, 11.28, 8.6], [10.33, 0.48, 9.69], [10.47, 7.17, 6.47], [9.38, 9.14, 0.52], [7.51, 3.94, 4.03], [14.15, 14.04, 7.93], [11.19, 5.46, 2.73], [7.86, 0.26, 4.62], [11.63, 5.09, 12.64], [5.33, 2.37, 0.82], [14.25, 7.83, 7.55], [5.84, 7.36, 5.65], [3.28, 8.78, 8.38], [7.82, 12.8, 7.64], [2.19, 4.17, 10.0], [2.76, 13.39, 5.75], [11.87, 9.38, 3.66], [8.83, 11.43, 3.78], [1.55, 11.02, 13.01], [2.64, 5.44, 6.52], [6.8, 2.46, 7.7], [5.59, 5.67, 8.91], [0.51, 14.34, 11.36], [10.98, 1.53, 2.75], [0.25, 6.94, 3.7], [14.04, 11.08, 5.86], [7.22, 9.05, 9.22], [9.11, 4.22, 9.83], [5.65, 3.84, 11.97], [2.77, 8.96, 4.55], [13.17, 9.22, 14.22], [2.35, 0.58, 2.1], [13.69, 0.29, 4.2], [4.46, 1.84, 4.71], [12.18, 11.84, 12.16], [10.4, 3.04, 6.26], [3.86, 14.16, 13.41], [5.84, 9.69, 2.2], [8.14, 6.86, 12.07], [2.55, 4.52, 13.87], [0.51, 3.32, 11.4], [11.09, 7.92, 9.92], [11.14, 13.7, 5.89], [13.71, 0.31, 0.17], [8.95, 11.46, 11.37]], "Sn": [[3.13, 12.55, 3.23], [6.41, 12.57, 3.02], [2.71, 5.99, 11.76], [1.28, 2.31, 4.05], [8.28, 4.63, 6.97], [0.04, 6.87, 0.23], [8.08, 10.33, 6.48], [5.15, 3.65, 3.03], [6.61, 11.66, 9.99], [8.59, 1.46, 1.4]]}}, "density": {"method": "The volume that VASP's r²SCAN+rVV10 gave after the learned potential's quench.", "known_error": "It was about 4% under the measured density in 32 chalcogenide glasses and films.", "g_per_cm3": 4.5}, "thermal_conductivity": {"method": "Calculated by the harmonic theory of Allen and Feldman, in r²SCAN+rVV10 without spin, by our plane-wave PAW DFT code. That relaxed the cell's atoms again at its volume, to 0.003 eV/Å, and found its force constants by perturbation theory, at 300 eV and Γ. They were interpolated to 4×4×4 wavevectors, with the long-ranged forces of the Born charges. A mode's diffusivity sums its couplings to the others by the heat flux, and we gave that sum's delta function a Gaussian's standard deviation of 0.4 meV, which is four spacings of the lower half of the modes. The modes have Bose–Einstein statistics, and the structure is frozen at every temperature. Anharmonicity, the long free paths of sound waves, any electrons' heat and a film's interfaces are left out.", "known_error": "It usually reads low, and it failed its check on changes. For about 35 chalcogenide glasses and films at room temperature, it gave a median of about 0.75 of the measured value, and 0.6 to 1.15 for eight in ten. Most bulk selenides read about 0.7, as did Ge₂Sb₂Te₅, the best-measured film, while one laboratory's films and two Te-rich glasses mostly read high. It followed the changes among bulk Ge–Ga–Se glasses, but among like tellurides it did worse than assuming none. Other temperatures are unchecked, and many such glasses soften or crystallise below 600 K.", "at_300_k_w_per_m_k": 0.153, "along_x_y_and_z_at_300_k_w_per_m_k": [0.198, 0.0917, 0.169], "by_temperature_w_per_m_k": {"100 K": 0.135, "150 K": 0.145, "200 K": 0.149, "250 K": 0.152, "300 K": 0.153, "400 K": 0.154, "500 K": 0.155, "600 K": 0.156}}, "dielectric_response": {"method": "Perturbation theory in r²SCAN+rVV10 by our DFT code, on one shifted k-point, with the ions' part from the harmonic modes at Γ. One soft mode can dominate that part in a cell.", "known_error": "These weren't checked against measurements, and defect levels in a quenched cell's gap can inflate them. In 99 chalcogenide cells the electronic constant was a median 6% above that of a method in VASP, and the static one 9%.", "electronic_dielectric_constant": 7.02, "static_dielectric_constant": 12.7, "mean_born_charges_e": {"Ge": 2.45, "Se": -1.42, "Sn": 2.73}}, "run_times": ["r²SCAN+rVV10 relaxation, perturbation theory with a field and Allen–Feldman sums in our DFT code (100 atoms): 1,067 s on 16 vCPUs (AMD EPYC)."]}